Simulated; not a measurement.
{"material": "amorphous SiO₂/largely crystalline HfO₂ with an oxide layer of 50% Ta and 50% W, at 3.6×10¹⁴ cations/cm²", "family": "thinner and thicker dipole layers between amorphous silica and largely crystalline hafnia", "design": {"dopant": "W", "codopant": "Ta", "share": 50, "cations": 4}, "added_cations_1e14_per_cm2": {"Ta": 1.81, "W": 1.81}, "method": "Learned potentials made this structure. NEP89 quenched the two films, and PET-MAD relaxed them, and then, with every mass set to 25 u, melted the middle of the stack at 5000 K, held it at 3200 K for 4.5 ps, cooled it to 1400 K in 9 ps and then to 100 K, and relaxed it. r²SCAN at 500 eV (PAW, Γ point, dipole correction) then relaxed it for up to 12 steps, towards 0.12 eV/Å. Atoms tagged 0 stayed where the potentials put them, and those tagged 2 moved as one body. The undoped stacks' and crystalline oxides' values were calculated beforehand in the DFT code, with the same PAW files. A threshold shift is the vacuum step of a blank, which is the same stack with a layer of HfO₂, less this stack's. The blank's layer has as many cations as this one. What HSE06 adds to the blank is taken from a blank with eight. No cell was tested for whether bonds still join the silica to the hafnia.", "check_against_measurements": "At this dose the method failed its check. With La, Al and Y, mean shifts from the blank were 0.165 V off, where predicting no shift gives 0.166, though the three came out in the measured order. From the stack with no layer, which wasn't the check's zero, they were 0.05 V off. The measured values were interpolated or scaled from other doses, and the other elements and quantities are unchecked at this one. Measured with Ta alone, in other stacks: about +0.1 V from a cap of unknown dose (Sato et al., VLSI Symposium 2008). No measured shift was compared for W.", "limits": "There is no silicon channel, gate metal or fixed charge, and the layer was put at the interface by hand. The potentials have no explicit long-range electrostatics. PET-MAD's energies favour large dipoles more than r²SCAN's do, so it probably exaggerates differences between layers. The slab's free faces can set its gap. The melt's height is fixed by an assumed volume for each oxide, which the added thickness mostly repeats.", "note": "This is one small glass. Its step scatters from glass to glass by 0.6 to 1.2 V, depending on the layer, so only the mean of many is a prediction. A state's shares are as the DFT code divides it among the atoms, and another division would give other shares.", "zero_of_the_shifts": "The blank only adds HfO₂ to HfO₂, which should shift nothing, yet its vacuum step lies 0.21 ± 0.05 V from that of the stack with no layer, for an unknown cause. So the zero of these shifts is unsure by about that much, and those from the blank were mostly more negative than the measured ones. This layer's mean shift is negative from the blank and positive from the stack with no layer, so the calculation doesn't show which way it moves a threshold.", "threshold_shift_of_all_cells_V": {"mean": -0.165, "standard_error": 0.078, "cells": 126, "mean_from_the_stack_with_no_layer": 0.047}, "r2SCAN": {"vacuum_step_hafnia_less_silica_eV": -0.952, "slab_gap_eV": 3.381, "highest_filled_state_shares": {"O": 0.93, "Si": 0.0, "Hf": 0.02, "W": 0.0, "Ta": 0.04}, "lowest_empty_state_shares": {"O": 0.37, "Si": 0.02, "Hf": 0.04, "W": 0.43, "Ta": 0.15}, "threshold_shift_V": 0.032, "largest_force_left_eV_per_angstrom": 0.109, "dopants": {"Ta": {"effective_coordination_number": 4.95, "oxygen_bond_angstrom": 1.935, "share_of_its_oxygens_on_Si": 0.0, "share_of_its_oxygens_on_Hf": 0.6}, "W": {"effective_coordination_number": 4.19, "oxygen_bond_angstrom": 1.812, "share_of_its_oxygens_on_Si": 0.22, "share_of_its_oxygens_on_Hf": 0.44}}, "Si_O_Si_bridges": 47, "oxygens_on_one_Si": 2, "O_O_bonds": 0}, "structure_from_the_learned_potentials": {"cell_angstrom": [10.5, 10.5, 28.0], "elements": "O Si O Si O O O O O O Si O Si O O O O Si O Si O O O Si O O Si O O O O Si Si Si O O Si O Si O O O O O O O Si Si Si O Si O Si Si O Si O O O O Si O Si Si O O O O O O Si O O Hf O O Hf Hf Hf Hf O Hf O O Hf O Hf Hf Hf Hf O Hf O O O Hf O O Hf Hf O O O O O O O O O O O Hf Hf O O O O O Hf O Hf Hf O Hf Hf O O O Hf O O O O O O O Hf O O O O O O O W O O O W O O O Ta Ta O O O O O", "tags": "011100111010010010100100011001100000111000110001110100000111101111111011211212222112122221111221122112222122121211212221211211122221121111121211111111111111111", "positions_angstrom": [[3.092, 1.121, 7.372], [0.444, 8.66, 11.087], [5.393, 5.928, 9.484], [5.859, 9.154, 10.558], [2.183, 6.984, 5.581], [3.866, 6.94, 7.622], [1.723, 2.171, 9.447], [10.234, 8.193, 9.696], [2.964, 0.763, 11.253], [9.058, 6.115, 8.29], [2.92, 9.866, 10.41], [5.565, 9.463, 7.214], [1.804, 0.98, 8.338], [0.289, 5.764, 10.257], [3.583, 2.873, 5.558], [0.832, 9.074, 6.22], [9.5, 1.619, 9.762], [8.568, 6.41, 6.78], [1.989, 10.086, 9.107], [7.041, 9.083, 7.775], [3.903, 4.361, 7.855], [0.066, 7.571, 12.218], [1.005, 6.893, 7.893], [4.42, 4.039, 6.341], [9.868, 6.897, 5.89], [5.594, 7.816, 11.394], [6.946, 1.306, 11.713], [9.535, 0.22, 5.211], [8.294, 2.97, 7.841], [0.662, 1.98, 11.904], [4.411, 9.532, 9.954], [8.001, 0.454, 5.744], [0.483, 0.132, 5.946], [3.167, 1.306, 5.767], [6.786, 10.088, 5.006], [8.024, 4.979, 6.157], [3.076, 5.03, 11.45], [7.254, 5.945, 11.371], [8.28, 4.749, 11.688], [7.524, 7.674, 7.022], [7.779, 2.079, 5.566], [0.487, 0.898, 7.393], [6.947, 8.932, 9.368], [9.647, 5.159, 12.456], [7.997, 10.326, 7.273], [5.934, 3.531, 6.548], [3.774, 6.914, 5.977], [8.277, 2.67, 9.453], [2.117, 2.117, 11.024], [2.085, 8.703, 11.162], [7.532, 3.424, 6.489], [4.575, 5.442, 11.925], [3.947, 5.738, 8.728], [5.308, 9.598, 5.617], [4.627, 8.132, 5.266], [0.841, 7.464, 6.369], [4.285, 0.281, 5.199], [6.933, 2.048, 10.22], [6.41, 10.307, 11.514], [10.359, 10.115, 11.336], [9.864, 1.113, 11.254], [4.343, 5.45, 5.513], [10.374, 6.715, 9.033], [5.707, 6.249, 11.055], [8.605, 4.011, 10.288], [1.862, 5.618, 12.34], [2.928, 3.411, 11.471], [2.89, 5.616, 9.932], [8.538, 1.317, 12.121], [1.712, 0.873, 5.135], [0.37, 6.016, 11.871], [6.288, 1.814, 13.107], [3.776, 3.109, 20.987], [6.764, 8.052, 17.266], [7.924, 3.109, 17.46], [8.976, 8.356, 22.942], [1.271, 8.263, 17.581], [10.273, 3.105, 22.57], [2.362, 8.357, 21.469], [5.025, 3.105, 22.571], [6.497, 10.105, 21.179], [6.649, 1.527, 17.626], [4.17, 0.184, 16.609], [9.026, 6.604, 20.984], [9.123, 9.958, 18.844], [8.976, 1.358, 22.941], [10.273, 6.604, 22.569], [10.274, 10.104, 22.57], [7.61, 1.355, 21.466], [1.356, 4.918, 17.782], [2.67, 8.287, 19.295], [4.075, 3.149, 18.878], [5.393, 3.123, 17.317], [9.025, 10.104, 20.984], [3.727, 8.358, 22.945], [6.608, 4.808, 17.572], [9.932, 9.495, 16.968], [3.727, 4.862, 22.946], [2.361, 4.858, 21.47], [4.066, 6.683, 18.753], [5.442, 6.484, 17.14], [0.917, 4.855, 22.992], [3.727, 1.358, 22.944], [8.977, 4.857, 22.942], [1.248, 6.607, 21.181], [2.622, 6.576, 17.382], [9.027, 3.105, 20.983], [6.17, 8.354, 22.99], [1.068, 1.138, 16.02], [6.498, 3.105, 21.181], [7.874, 1.379, 19.328], [5.024, 10.104, 22.571], [8.597, 10.074, 15.542], [7.839, 8.26, 19.215], [6.169, 1.355, 22.992], [7.509, 3.851, 12.744], [1.248, 3.105, 21.182], [1.248, 10.107, 21.182], [7.611, 4.855, 21.466], [10.349, 1.236, 18.904], [2.36, 1.356, 21.47], [9.276, 6.582, 18.875], [10.409, 8.347, 19.165], [7.61, 8.356, 21.467], [3.803, 10.139, 18.813], [2.651, 4.871, 19.343], [5.122, 1.229, 18.963], [3.776, 10.106, 20.986], [5.024, 6.604, 22.57], [6.497, 6.605, 21.179], [3.776, 6.608, 20.986], [7.867, 4.835, 19.319], [7.963, 6.424, 17.328], [0.919, 8.356, 22.994], [7.288, 1.273, 15.526], [2.642, 1.533, 19.363], [9.251, 3.138, 18.92], [5.174, 4.91, 19.076], [0.146, 6.534, 17.308], [0.919, 1.354, 22.994], [2.126, 8.805, 15.691], [6.169, 4.854, 22.992], [5.074, 8.588, 18.464], [4.415, 9.301, 14.17], [3.25, 10.083, 15.125], [9.84, 0.233, 14.196], [10.43, 4.89, 19.243], [2.426, 0.76, 13.95], [7.491, 2.819, 14.325], [9.25, 2.772, 14.492], [6.833, 4.077, 15.352], [7.5, 10.134, 17.493], [1.377, 1.642, 17.779], [0.722, 1.77, 14.247], [7.402, 8.539, 15.449], [2.627, 3.16, 17.432], [1.296, 3.409, 14.477], [1.945, 10.222, 17.925], [0.181, 3.218, 17.445]]}, "structure_after_r2SCAN": {"cell_angstrom": [10.5, 10.5, 28.0], "elements": "O Si O Si O O O O O O Si O Si O O O O Si O Si O O O Si O O Si O O O O Si Si Si O O Si O Si O O O O O O O Si Si Si O Si O Si Si O Si O O O O Si O Si Si O O O O O O Si O O Hf O O Hf Hf Hf Hf O Hf O O Hf O Hf Hf Hf Hf O Hf O O O Hf O O Hf Hf O O O O O O O O O O O Hf Hf O O O O O Hf O Hf Hf O Hf Hf O O O Hf O O O O O O O Hf O O O O O O O W O O O W O O O Ta Ta O O O O O", "tags": "011100111010010010100100011001100000111000110001110100000111101111111011211212222112122221111221122112222122121211212221211211122221121111121211111111111111111", "positions_angstrom": [[3.092, 1.121, 7.372], [0.405, 8.617, 11.106], [5.395, 5.933, 9.472], [5.843, 9.106, 10.557], [2.183, 6.984, 5.581], [3.866, 6.94, 7.622], [1.704, 2.164, 9.443], [10.211, 8.164, 9.706], [2.939, 0.736, 11.241], [9.058, 6.115, 8.29], [2.893, 9.832, 10.411], [5.565, 9.463, 7.214], [1.804, 0.98, 8.338], [0.294, 5.733, 10.25], [3.583, 2.873, 5.558], [0.832, 9.074, 6.22], [9.453, 1.514, 9.716], [8.568, 6.41, 6.78], [1.986, 10.08, 9.097], [7.041, 9.083, 7.775], [3.903, 4.361, 7.855], [0.041, 7.511, 12.22], [1.005, 6.893, 7.893], [4.42, 4.039, 6.341], [9.868, 6.897, 5.89], [5.646, 7.769, 11.41], [6.908, 1.285, 11.68], [9.535, 0.22, 5.211], [8.294, 2.97, 7.841], [0.611, 1.922, 11.86], [4.378, 9.45, 9.975], [8.001, 0.454, 5.744], [0.483, 0.132, 5.946], [3.167, 1.306, 5.767], [6.786, 10.088, 5.006], [8.024, 4.979, 6.157], [3.08, 4.994, 11.444], [7.276, 5.861, 11.325], [8.292, 4.674, 11.706], [7.524, 7.674, 7.022], [7.779, 2.079, 5.566], [0.487, 0.898, 7.393], [6.931, 8.913, 9.362], [9.666, 5.086, 12.455], [7.997, 10.326, 7.273], [5.934, 3.531, 6.548], [3.774, 6.914, 5.977], [8.27, 2.621, 9.442], [2.078, 2.086, 11.024], [2.041, 8.679, 11.158], [7.532, 3.424, 6.489], [4.592, 5.384, 11.902], [3.947, 5.738, 8.728], [5.308, 9.598, 5.617], [4.627, 8.132, 5.266], [0.841, 7.464, 6.369], [4.285, 0.281, 5.199], [6.9, 2.03, 10.187], [6.375, 10.287, 11.488], [10.292, 10.054, 11.382], [9.822, 1.054, 11.22], [4.343, 5.45, 5.513], [10.376, 6.695, 9.035], [5.732, 6.204, 11.048], [8.654, 3.914, 10.323], [1.874, 5.592, 12.338], [2.896, 3.378, 11.466], [2.894, 5.598, 9.931], [8.5, 1.308, 12.089], [1.712, 0.873, 5.135], [0.373, 5.962, 11.87], [6.221, 1.786, 13.066], [3.615, 2.996, 21.015], [6.58, 7.942, 17.3], [7.76, 3.007, 17.483], [8.815, 8.243, 22.97], [1.09, 8.139, 17.614], [10.112, 2.991, 22.598], [2.201, 8.244, 21.497], [4.864, 2.992, 22.599], [6.336, 9.992, 21.207], [6.484, 1.428, 17.63], [3.946, -0.025, 16.585], [8.864, 6.491, 21.012], [8.937, 9.856, 18.869], [8.815, 1.245, 22.969], [10.112, 6.491, 22.597], [10.113, 9.991, 22.598], [7.449, 1.242, 21.494], [1.18, 4.803, 17.81], [2.5, 8.165, 19.323], [3.904, 3.034, 18.896], [5.225, 3.021, 17.336], [8.864, 9.991, 21.012], [3.566, 8.245, 22.973], [6.434, 4.706, 17.605], [9.732, 9.406, 17.001], [3.566, 4.748, 22.974], [2.2, 4.745, 21.498], [3.89, 6.562, 18.784], [5.263, 6.373, 17.179], [0.756, 4.742, 23.02], [3.566, 1.245, 22.972], [8.816, 4.744, 22.97], [1.087, 6.494, 21.209], [2.451, 6.455, 17.416], [8.866, 2.992, 21.011], [6.009, 8.241, 23.018], [0.947, 1.025, 16.04], [6.337, 2.991, 21.209], [7.697, 1.274, 19.346], [4.863, 9.991, 22.599], [8.396, 9.961, 15.57], [7.662, 8.156, 19.238], [6.008, 1.242, 23.02], [7.502, 3.81, 12.776], [1.086, 2.992, 21.21], [1.087, 9.994, 21.21], [7.45, 4.742, 21.494], [10.171, 1.122, 18.929], [2.199, 1.243, 21.498], [9.101, 6.474, 18.904], [10.228, 8.248, 19.187], [7.449, 8.242, 21.494], [3.628, 10.012, 18.832], [2.488, 4.752, 19.362], [4.938, 1.104, 18.938], [3.615, 9.993, 21.014], [4.863, 6.491, 22.598], [6.336, 6.492, 21.207], [3.615, 6.495, 21.014], [7.704, 4.724, 19.346], [7.785, 6.322, 17.36], [0.758, 8.242, 23.022], [7.127, 1.204, 15.533], [2.471, 1.419, 19.386], [9.079, 3.029, 18.948], [5.008, 4.79, 19.106], [-0.034, 6.421, 17.349], [0.758, 1.241, 23.022], [1.846, 8.643, 15.701], [6.008, 4.741, 23.02], [4.9, 8.471, 18.506], [4.149, 9.034, 14.174], [3.014, 9.876, 15.116], [9.638, 0.146, 14.236], [10.264, 4.779, 19.268], [2.214, 0.552, 13.922], [7.389, 2.748, 14.339], [9.144, 2.689, 14.563], [6.693, 3.992, 15.352], [7.31, 10.032, 17.506], [1.207, 1.519, 17.817], [0.569, 1.634, 14.279], [7.211, 8.424, 15.475], [2.455, 3.036, 17.456], [1.198, 3.261, 14.417], [1.76, 10.099, 17.97], [0.012, 3.095, 17.475]]}, "run_times": ["melt and quench of 2 cells with the learned potential PET-MAD, 64 runs (159 atoms): 2,509 to 5,052 s each on 4 vCPUs (AMD EPYC, Intel Xeon).", "r²SCAN relaxation, 128 runs (159 atoms): 104 to 680 s each on 16 vCPUs (AMD EPYC, Intel Xeon).", "HSE06 single point, 4 runs (159 atoms): 399 to 726 s each on 16 vCPUs (AMD EPYC)."]}